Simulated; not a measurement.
{"title": "AsH₃(g) → AsH₂* + H*, at the two atoms of one dimer (bare Si and bare Si) on Si₀.₇₅Ge₀.₂₅(001)-2×1, strained to the lattice of Si (−1.0%)", "sort": "dissociative adsorption", "process": "epitaxy on Si₀.₇₅Ge₀.₂₅ from the vapour, or its doping, pretreatment or contamination", "equation": "AsH₃(g) → AsH₂* + H*", "surface": "Si₀.₇₅Ge₀.₂₅(001)-2×1, strained to the lattice of Si (−1.0%): rows of dimers, eight to a cell. It is clean. The site is the two atoms of one dimer (Si and Si), which are bare. In the equation, * marks a group on the surface.", "molecules": ["arsine"], "series": [{"series": "dissociative adsorption, as the crystal changes (reaction: AsH₃(g) → AsH₂* + H*; face: (001)-2×1; cover of the other sites: none; strain: that of growth on Si; at the two atoms of one dimer (bare Si and bare Si))", "what_changes": "the crystal", "here": "Si₀.₇₅Ge₀.₂₅"}, {"series": "dissociative adsorption, as the reaction changes (crystal: Si₀.₇₅Ge₀.₂₅; face: (001)-2×1; cover of the other sites: none; strain: that of growth on Si; at the two atoms of one dimer (bare Si and bare Si))", "what_changes": "the reaction", "here": "AsH₃(g) → AsH₂* + H*"}, {"series": "dissociative adsorption, as the site's atoms change (reaction: AsH₃(g) → AsH₂* + H*; crystal: Si₀.₇₅Ge₀.₂₅; face: (001)-2×1; cover of the other sites: none; site: the two atoms of one dimer; strain: that of growth on Si)", "what_changes": "the site's atoms", "here": "at the two atoms of one dimer (bare Si and bare Si)"}, {"series": "dissociative adsorption, as the strain changes (reaction: AsH₃(g) → AsH₂* + H*; crystal: Si₀.₇₅Ge₀.₂₅; face: (001)-2×1; cover of the other sites: none; at the two atoms of one dimer (bare Si and bare Si))", "what_changes": "the strain", "here": "that of growth on Si"}], "method": {"slab": "The slab has 7 atomic layers, and was built, before its strain, at the weighted mean of the r²SCAN+rVV10 lattice constants of Si and Ge. Its atoms are in one fixed random arrangement, apart from the site's, and other arrangements would give other values. Its lowest two layers are held, as is the underside's ending of H. The top's reconstruction and cover were chosen, and weren't tested against others. For this record DFT relaxed all but the 64 held atoms of the slab's 144 (Ge₂₇Si₈₅H₃₂), in a periodic cell of 15.37 by 15.37 Å at 90° (2.36 nm²) that is 25 Å high.", "dft": "Plane-wave PAW DFT in our DFT code, with a cutoff of 510 eV (around which the plane waves fade out), the single k-point (0.25, 0.25), Gaussian smearing of 0.02 eV and a dipole correction. Each gas is one molecule in a box, at the same cutoff. Structures were converged on r²SCAN+rVV10's own forces, to 0.03 eV/Å unless a doubt says otherwise, by our optimiser, in which a learned potential only chooses the next point. Each energy is then a single point with a search for lower electronic states, magnetic ones included. The values in HSE06-D3(BJ), rev-vdW-DF2 and RPBE are such single points on r²SCAN+rVV10's structures, and not those methods' own minima or saddles. RPBE has no dispersion term, so can put a state that dispersion binds, as it does a large adsorbed molecule, far too high.", "search": "Paths were searched with the potential PET-MAD (PET-MAD-S 1.6, learned from r²SCAN without spin), with D3(BJ) added. From 2 choices of reacting atoms it relaxed 210 poses with the bonds half made, tried to climb from 20 of them to saddles, and drove the bonds from 20 other starts, and found 22 paths, repeats included. Some of those tries were on this slab with its other bare atoms of group IV capped by H, since the potential can let them catch the fragments. A saddle from there was only a first guess on the bare slab. 2 of the lowest paths were then tried in DFT. The record gives one that runs downhill from the gas if there is one, and otherwise the lowest, preferring those without side reactions. Each saddle has a negative curvature in DFT, and was followed down on both sides. A lower path, or another reaction altogether, may exist. Any barrier between the gas and the path's start wasn't searched for in DFT.", "zero_point_terms": "They are harmonic, from the vibrations of 10 atoms at and around the reacting bonds, with all the others held. Each is for r²SCAN+rVV10's own states, and needn't suit a method whose value is between others. ", "warnings": "The optimiser's points go through the program's interface for dynamics, which can warn of a trajectory's energy whenever the search jumps to an unrelated structure. A real change of electronic state at a given structure shows against its single point, and is then listed as a doubt."}, "known_errors": ["This sort of step missed our check against measurements. Against 3 measured activation energies of hydrides' and HCl's sticking on Si(001) and Ge(001), with zero-point terms added and the lowest of our mechanisms for each, r²SCAN+rVV10 was off by 0.33 eV on average (98% of their mean size), and too low in each. On the same structures the error was 0.26 eV (77%) in HSE06-D3(BJ), 0.21 eV (62%) in rev-vdW-DF2, 0.19 eV (57%) in RPBE. An apparent activation energy of sticking is only a rough measure of the saddle's energy from the gas.", "In 94 random steps of this kind, a second search with two to four times the tries found a path more than 0.1 eV lower, or one with no barrier, in 6, where barriers averaged 1.0 eV. Six slower ones hadn't ended, and neither search can find a mechanism that wasn't among its routes.", "On our structures, mostly of non-metals, VASP's single points repeated 133 of r²SCAN+rVV10's barriers to 0.008 eV on average (1% of their mean size), and 159 reaction energies to 0.012 eV (1%). A finer k-mesh moved such values by under 0.01 eV on average (under 1%), and by 0.17 eV at most.", "Energies are electronic ones, extrapolated to no smearing, with no zero-point, thermal or entropy terms and no spin–orbit coupling. They hold for this slab and coverage, and the slab's size wasn't varied for this case."], "reacting_bonds": {"site_and_mechanism": "AsH₂ goes to a surface Si atom and H to the other", "bonds_to_form": ["As145–Si11", "H146–Si12"], "bonds_to_break": ["As145–H146"]}, "outcome": "One saddle was found on the path.", "values": [{"quantity": "barrier", "definition": "The energy of the saddle less that of the adsorbed complex. The path itself starts 0.05 eV above the latter, and no barrier between those two was calculated.", "eV": {"r²SCAN+rVV10": 0.63, "HSE06-D3(BJ)": 0.71, "rev-vdW-DF2": 0.61, "RPBE": 0.58}, "agreement": "The slab's 3 methods with dispersion span 0.10 eV, or 16% of r²SCAN+rVV10's value.", "zero_point_term_to_add_eV": {"r²SCAN+rVV10": -0.08}}, {"quantity": "saddle's energy from the gas", "definition": "The energy of the saddle less that of the reactants apart. It's negative where the saddle lies below the gas's level.", "eV": {"r²SCAN+rVV10": -0.37, "HSE06-D3(BJ)": -0.48, "rev-vdW-DF2": -0.22, "RPBE": 0.18}, "agreement": "The slab's 3 methods with dispersion agree on the sign, and span 0.26 eV, or 70% of r²SCAN+rVV10's value. RPBE, without dispersion, has the opposite sign to r²SCAN+rVV10.", "zero_point_term_to_add_eV": {"r²SCAN+rVV10": -0.01}}, {"quantity": "reverse barrier", "definition": "The energy of the saddle less that of the path's end.", "eV": {"r²SCAN+rVV10": 2.08, "HSE06-D3(BJ)": 2.04, "rev-vdW-DF2": 1.97, "RPBE": 1.97}, "agreement": "The slab's 3 methods with dispersion span 0.11 eV, or 5% of r²SCAN+rVV10's value.", "zero_point_term_to_add_eV": {"r²SCAN+rVV10": -0.08}}, {"quantity": "adsorption energy", "definition": "The energy of the adsorbed complex less that of the reactants apart. It's negative where the gas binds, before it reacts. Only places near the reacting sites were searched.", "eV": {"r²SCAN+rVV10": -1.0, "HSE06-D3(BJ)": -1.19, "rev-vdW-DF2": -0.83, "RPBE": -0.4}, "agreement": "The slab's 3 methods with dispersion agree on the sign, and span 0.36 eV, or 36% of r²SCAN+rVV10's value. RPBE, without dispersion, has the same sign as r²SCAN+rVV10.", "zero_point_term_to_add_eV": {"r²SCAN+rVV10": 0.07}}, {"quantity": "reaction energy", "definition": "The energy of the path's end less that of the reactants apart. It's negative where the step releases energy. The product is the minimum in which this path ends, and may not be the lowest.", "eV": {"r²SCAN+rVV10": -2.45, "HSE06-D3(BJ)": -2.52, "rev-vdW-DF2": -2.2, "RPBE": -1.79}, "agreement": "The slab's 3 methods with dispersion agree on the sign, and span 0.32 eV, or 13% of r²SCAN+rVV10's value. RPBE, without dispersion, has the same sign as r²SCAN+rVV10.", "zero_point_term_to_add_eV": {"r²SCAN+rVV10": 0.06}}], "rate_constants": {"about": "log₁₀ of rates in s⁻¹ over one saddle at one site, by harmonic transition-state theory. Each takes its method's energies, and r²SCAN+rVV10's quantum vibrations of the atoms that the zero-point terms cover, with those under 50 cm⁻¹ raised to that. The spread is that of the methods with dispersion. It isn't the whole error, since tunnelling, other paths, anharmonic motion and the other atoms' entropy are left out. None is given where a barrier is too low for the theory, or from a molecule that the method binds by under 3kT. They haven't been checked against measurements, and aren't rates of growth or etching.", "tables": [{"of": "From the gas over the saddle. It's for a free site and an ideal gas at 1 Torr, and holds while adsorbed molecules mostly desorb again. None is given where they would mostly fill the site.", "rates": [{"celsius": 400, "log10_per_second": {"r²SCAN+rVV10": null, "HSE06-D3(BJ)": null, "rev-vdW-DF2": 3.6, "RPBE": 0.6}}, {"celsius": 600, "log10_per_second": {"r²SCAN+rVV10": 4.3, "HSE06-D3(BJ)": null, "rev-vdW-DF2": 3.4, "RPBE": 1.1}}, {"celsius": 800, "log10_per_second": {"r²SCAN+rVV10": 4.0, "HSE06-D3(BJ)": 4.5, "rev-vdW-DF2": 3.3, "RPBE": 1.4}, "spread_in_decades": 1.2}, {"celsius": 1000, "log10_per_second": {"r²SCAN+rVV10": 3.8, "HSE06-D3(BJ)": 4.3, "rev-vdW-DF2": 3.3, "RPBE": 1.7}, "spread_in_decades": 1.0}]}, {"of": "From the adsorbed complex over the saddle. The molecule can desorb instead, so this doesn't rank gases by how readily they react. ", "rates": [{"celsius": 400, "log10_per_second": {"r²SCAN+rVV10": 8.3, "HSE06-D3(BJ)": 7.7, "rev-vdW-DF2": 8.4, "RPBE": 8.6}, "spread_in_decades": 0.7}, {"celsius": 600, "log10_per_second": {"r²SCAN+rVV10": 9.3, "HSE06-D3(BJ)": 8.8, "rev-vdW-DF2": 9.4, "RPBE": 9.6}, "spread_in_decades": 0.6}, {"celsius": 800, "log10_per_second": {"r²SCAN+rVV10": 9.9, "HSE06-D3(BJ)": 9.5, "rev-vdW-DF2": 10.0, "RPBE": 10.1}, "spread_in_decades": 0.5}, {"celsius": 1000, "log10_per_second": {"r²SCAN+rVV10": 10.4, "HSE06-D3(BJ)": 10.0, "rev-vdW-DF2": 10.4, "RPBE": 10.5}, "spread_in_decades": 0.4}]}, {"of": "Backwards from the path's end over the saddle.", "rates": [{"celsius": 400, "log10_per_second": {"r²SCAN+rVV10": -2.2, "HSE06-D3(BJ)": -1.9, "rev-vdW-DF2": -1.4, "RPBE": -1.3}, "spread_in_decades": 0.8}, {"celsius": 600, "log10_per_second": {"r²SCAN+rVV10": 1.3, "HSE06-D3(BJ)": 1.6, "rev-vdW-DF2": 2.0, "RPBE": 2.0}, "spread_in_decades": 0.7}, {"celsius": 800, "log10_per_second": {"r²SCAN+rVV10": 3.5, "HSE06-D3(BJ)": 3.7, "rev-vdW-DF2": 4.0, "RPBE": 4.1}, "spread_in_decades": 0.5}, {"celsius": 1000, "log10_per_second": {"r²SCAN+rVV10": 5.0, "HSE06-D3(BJ)": 5.2, "rev-vdW-DF2": 5.5, "RPBE": 5.5}, "spread_in_decades": 0.5}]}]}, "notes": ["HSE06-D3(BJ)'s values are less sure, since the program warned of the surface before the step, the saddle, the path's end and the adsorbed complex (dispersion reference change)."], "states": {"about": "All of these are r²SCAN+rVV10's, unless a key names another method. An atom's number is its place in the cell, and a bonded neighbour is any atom within about 1.3 times the sum of the covalent radii, which at a saddle can be a mere contact. Energies count from the surface before the step, with any arriving gas far away. An imaginary wavenumber is from DFT's curvature along a direction that the optimiser's model gave, so its size is a lower limit. Stiff vibrations are the harmonic ones above 1300 cm⁻¹, of the atoms around the reacting bonds alone. Bader's charges are left out where their basins were doubtful, and on a slab with covalent bonds between like atoms, where their signs can mislead. Löwdin's are on another scale, and are too positive by the electrons that their orbitals miss, as their mean shows. A slab's gap and edges are those of the whole thin slab at its k-points, surface states and underside included, so they aren't the material's own. Those points omit Γ, so they can overstate even the slab's gap, and serve only to compare states. Where a molecule has no bound empty level, its LUMO is a state of its box. The dipole is the whole cell's, and is positive where its positive end is on top.", "in_order": [{"state": "the surface before the step", "is": "a minimum", "bonded_neighbours_Å": {"Si11": "Si27 2.32, Si12 2.33, Ge23 2.36", "Si12": "Si11 2.33, Si28 2.38, Si24 2.38"}, "loewdin_charges_e": {"Si11": 0.25, "Si12": -0.13, "mean of all atoms": 0.04}, "gap_eV": {"r²SCAN+rVV10": 0.7, "HSE06-D3(BJ)": 1.08}, "band_edges_from_the_vacuum_eV": {"r²SCAN+rVV10": {"highest_filled": -5.34, "lowest_empty": -4.65}, "HSE06-D3(BJ)": {"highest_filled": -5.5, "lowest_empty": -4.42}}, "dipole_e_Å": -0.27}, {"state": "the arriving gas", "is": "a molecule of AsH₃", "lengths_Å": {"As145–H146": 1.52}, "stiff_vibrations_per_cm": [2189, 2204, 2204], "bonded_neighbours_Å": {"As145": "H148 1.52, H147 1.52, H146 1.52", "H146": "As145 1.52"}, "loewdin_charges_e": {"As145": 0.09, "H146": 0.03, "mean of all atoms": 0.04}, "homo_lumo_gap_eV": {"r²SCAN+rVV10": 6.79, "HSE06-D3(BJ)": 6.85}}, {"state": "the adsorbed complex", "is": "a minimum off the path, the lowest that was found with the gas whole, which may lie at another site", "energy_eV": -1.0, "lengths_Å": {"As145–H146": 1.5, "As145–Si16": 2.42, "As145–Ge32": 3.73}, "stiff_vibrations_per_cm": [2085, 2256, 2275], "bonded_neighbours_Å": {"Si16": "Si28 2.36, Si15 2.42, Ge32 2.41, As145 2.42", "Ge32": "Si47 2.39, Si48 2.41, Si16 2.41, Si4 2.44", "As145": "H147 1.50, H146 1.50, H148 1.51, Si16 2.42", "H146": "As145 1.50"}, "loewdin_charges_e": {"Si16": 0.14, "Ge32": -0.08, "As145": 0.44, "H146": 0.07, "mean of all atoms": 0.04}, "gap_eV": {"r²SCAN+rVV10": 0.71, "HSE06-D3(BJ)": 1.1}, "dipole_e_Å": 0.22, "other_bonds_since_the_reactants": "Si16–As145 formed"}, {"state": "the path's start", "is": "a minimum", "energy_eV": -0.95, "lengths_Å": {"As145–Si11": 2.42, "H146–Si12": 4.29, "As145–H146": 1.5}}, {"state": "the saddle", "is": "a saddle", "energy_eV": -0.37, "lengths_Å": {"As145–Si11": 2.4, "H146–Si12": 2.14, "As145–H146": 1.64}, "angles_deg": {"H146–As145–Si11": 86, "As145–H146–Si12": 114}, "imaginary_wavenumber_per_cm": 849, "stiff_vibrations_per_cm": [1490, 2092, 2244], "bonded_neighbours_Å": {"Si11": "Si27 2.33, Si12 2.41, Ge23 2.38, As145 2.40", "Si12": "Si28 2.37, Si24 2.37, Si11 2.41", "As145": "H147 1.50, H148 1.52, H146 1.64, Si11 2.40", "H146": "As145 1.64"}, "loewdin_charges_e": {"Si11": 0.12, "Si12": -0.16, "As145": 0.3, "H146": 0.06, "mean of all atoms": 0.04}, "gap_eV": {"r²SCAN+rVV10": 0.72, "HSE06-D3(BJ)": 1.1}, "dipole_e_Å": 0.15}, {"state": "the path's end", "is": "a minimum", "energy_eV": -2.45, "lengths_Å": {"As145–Si11": 2.38, "H146–Si12": 1.49, "As145–H146": 3.88}, "stiff_vibrations_per_cm": [2133, 2149, 2165], "bonded_neighbours_Å": {"Si11": "Si27 2.35, Si12 2.40, As145 2.38, Ge23 2.40", "Si12": "H146 1.49, Si28 2.35, Si24 2.36, Si11 2.40", "As145": "H147 1.52, H148 1.52, Si11 2.38", "H146": "Si12 1.49"}, "loewdin_charges_e": {"Si11": 0.13, "Si12": 0.17, "As145": 0.03, "H146": -0.04, "mean of all atoms": 0.04}, "gap_eV": {"r²SCAN+rVV10": 0.73, "HSE06-D3(BJ)": 1.11}, "dipole_e_Å": -0.22}]}, "structures": {"about": "Positions in Å of the reacting groups and the atoms that hold them, with the vacuum along +z. The slab is periodic in its plane, so two bonded atoms may be printed a cell apart. The minima and saddles are r²SCAN+rVV10's.", "the path's start": "Si11 8.61 7.74 14.93; Si12 10.96 7.69 15.48; Ge23 7.81 5.69 13.98; Si24 11.42 5.88 13.98; Si27 7.87 9.72 13.91; Si28 11.42 9.47 13.96; As145 7.41 7.80 17.04; H146 7.71 8.89 18.03; H147 7.55 6.58 17.90; H148 5.92 7.91 16.90", "the saddle": "Si11 8.50 7.74 14.96; Si12 10.88 7.69 15.33; Ge23 7.80 5.67 14.01; Si24 11.45 5.84 13.97; Si27 7.85 9.73 13.93; Si28 11.43 9.52 13.93; As145 8.45 7.95 17.35; H146 10.07 8.17 17.25; H147 8.43 6.55 17.89; H148 7.39 8.60 18.22", "the path's end": "Si11 8.38 7.75 15.18; Si12 10.78 7.69 15.15; Ge23 7.81 5.73 14.01; Si24 11.42 5.79 13.92; Si27 7.86 9.68 13.95; Si28 11.43 9.57 13.90; As145 7.62 7.94 17.43; H146 11.38 7.70 16.52; H147 7.57 6.43 17.59; H148 6.17 7.98 16.96"}, "run_times": ["relaxations with the learned potential PET-MAD and D3(BJ) (144 atoms): 29 s on 8 vCPUs (Intel Xeon).", "r²SCAN+rVV10 relaxation in our DFT code, with the learned potential PET-MAD choosing the steps, 5 runs (144 to 148 atoms): 51 to 86 s each on 16 vCPUs (AMD EPYC).", "r²SCAN+rVV10 single point in our DFT code, with a search for lower electronic states, 8 runs (144 to 148 atoms): 150 to 270 s each on 16 vCPUs (AMD EPYC).", "search for the step's paths with the learned potential PET-MAD and D3(BJ), 2 runs (148 to 162 atoms): 2,037 to 4,781 s each on 16 vCPUs (AMD EPYC, Intel Xeon).", "r²SCAN+rVV10 relaxation of a molecule in our DFT code, with the learned potential PET-MAD choosing the steps (4 atoms): 14 s on 8 vCPUs (AMD EPYC).", "r²SCAN+rVV10 single point of a molecule in our DFT code, with a search for lower electronic states (4 atoms): 15 s on 8 vCPUs (AMD EPYC).", "r²SCAN+rVV10 search for saddles and their ends in our DFT code, with the learned potential PET-MAD choosing the steps (148 atoms): 1,073 s on 16 vCPUs (AMD EPYC).", "rev-vdW-DF2 single point of a molecule in our DFT code, with a search for lower electronic states (4 atoms): 11 s on 8 vCPUs (AMD EPYC).", "RPBE single point of a molecule in our DFT code, with a search for lower electronic states (4 atoms): 7 s on 8 vCPUs (AMD EPYC).", "HSE06-D3(BJ) single point of a molecule in our DFT code, with a search for lower electronic states (4 atoms): 12 s on 8 vCPUs (AMD EPYC).", "rev-vdW-DF2 single point in our DFT code, with a search for lower electronic states (144 atoms): 76 s on 16 vCPUs (AMD EPYC).", "RPBE single point in our DFT code, with a search for lower electronic states (144 atoms): 64 s on 16 vCPUs (AMD EPYC).", "HSE06-D3(BJ) single point in our DFT code, with a search for lower electronic states (144 atoms): 23 s on one H200.", "rev-vdW-DF2 single points on 3 structures in our DFT code, with a search for lower electronic states (148 atoms): 393 s on 16 vCPUs (Intel Xeon).", "RPBE single points on 3 structures in our DFT code, with a search for lower electronic states (148 atoms): 249 s on 16 vCPUs (AMD EPYC).", "HSE06-D3(BJ) single points on 3 structures in our DFT code, with a search for lower electronic states (148 atoms): 67 s on one H200.", "r²SCAN+rVV10 force constants by finite differences in our DFT code, 4 runs (144 to 148 atoms): 412 to 1,025 s each on 16 vCPUs (AMD EPYC).", "r²SCAN+rVV10 force constants by finite differences in our DFT code (4 atoms): 38 s on 8 vCPUs (AMD EPYC)."]}